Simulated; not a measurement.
{"formula": "K4TlCl5", "space_group": "Immm", "property": "Bader charges", "method": {"name": "r²SCAN+rVV10, with Bader's analysis of the density", "program": "our DFT code", "known_error": "In our tests on over 100 crystals, our DFT code's and VASP's mean charges of an element differed by 0.01 e in the median, and by about 0.3 e at most, in perchlorates, where our DFT code's match a calculation with all the electrons."}, "notes": ["A Bader charge is not an oxidation state: in a salt it's usually smaller, and in an alloy it also counts how the atoms share the space.", "Our own script averages the atoms' charges, and gives any maximum of the density on a bond between two like atoms of a non-metal or metalloid to those atoms.", "The values leave out spin–orbit coupling.", "The remaining notes are on the crystal's structure and ground state.", "Without spin–orbit coupling, the gap in r²SCAN+rVV10 of a halide of Tl or Pb is typically about 10% too narrow.", "With spin–orbit coupling a gap in r²SCAN+rVV10 is usually too narrow, so it needn't be nearer the real one than the gap without."], "structure": {"cell": {"a": 4.417, "b": 6.261, "c": 22.201}, "sites": [["K", "4i", 0, 0, 0.2019], ["K", "4i", 0, 0, 0.4002], ["Tl", "2a", 0, 0, 0], ["Cl", "2d", 0.5, 0, 0.5], ["Cl", "4j", 0.5, 0, 0.1039], ["Cl", "4j", 0.5, 0, 0.301]], "relaxed_in": "r²SCAN+rVV10", "starting_structure": "a calculated one from the Alexandria database"}, "values": {"mean_charges_e": {"K": 0.85, "Tl": 0.71, "Cl": -0.82}, "mean_basin_volumes_Å3": {"K": 21.3, "Tl": 32.4, "Cl": 37.9}}, "ground_state": {"method": "r²SCAN+rVV10", "program": "our DFT code", "energy_above_hull_meV_per_atom": 8, "magnetic_order": "none"}, "run_times": {"this_property": ["Our DFT code, r²SCAN+rVV10 single point with Bader charges (10 atoms, 120 k-points): 30 s on 4 vCPUs (Intel Xeon)."]}}